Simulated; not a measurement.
{"formula": "Mg2GaNbN4", "space_group": "Pmn2_1", "property": "Bader charges", "method": {"name": "r²SCAN, with Bader's analysis of the density", "program": "our DFT code", "known_error": "In our tests on over 100 crystals, our DFT code's and VASP's mean charges of an element differed by 0.01 e in the median, and by about 0.3 e at most, in perchlorates, where our DFT code's match a calculation with all the electrons."}, "notes": ["A Bader charge is not an oxidation state: in a salt it's usually smaller, and in an alloy it also counts how the atoms share the space.", "Our own script averages the atoms' charges, and gives any maximum of the density on a bond between two like atoms of a non-metal or metalloid to those atoms.", "The remaining notes are on the crystal's structure and ground state.", "The gap in r²SCAN is typically 20 to 30% too narrow, by our tests."], "structure": {"cell": {"a": 6.632, "b": 5.84, "c": 5.222}, "sites": [["Mg", "4b", 0.2498, 0.1668, 0], ["Ga", "2a", 0, 0.333, 0.4939], ["Nb", "2a", 0, 0.6601, 0.9944], ["N", "2a", 0, 0.3489, 0.1196], ["N", "2a", 0, 0.6484, 0.6242], ["N", "4b", 0.249, 0.8201, 0.0956]], "relaxed_in": "r²SCAN", "starting_structure": "a calculated one from the Alexandria database"}, "values": {"mean_charges_e": {"Mg": 1.7, "Ga": 1.64, "Nb": 2.36, "N": -1.85}, "mean_basin_volumes_Å3": {"Mg": 5.3, "Ga": 9.6, "Nb": 11.6, "N": 17.4}}, "ground_state": {"method": "r²SCAN", "program": "our DFT code", "energy_above_hull_meV_per_atom": 60, "magnetic_order": "none"}, "run_times": {"this_property": ["Our DFT code, r²SCAN single point with Bader charges (16 atoms, 200 k-points): 22 s on 4 vCPUs (AMD EPYC)."]}}